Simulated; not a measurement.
{"formula": "Na2RhO2F", "space_group": "P-3m1", "property": "electric field gradients and quadrupole couplings", "method": {"name": "r²SCAN", "program": "dft", "known_error": "In our tests on 74 crystals, 83 quadrupole couplings of various elements lay typically 10% from the measured ones, and within 25% four times in five, though small ones can be far off."}, "notes": ["The gradients are for atoms at rest. Vzz is the tensor's principal value of largest size. A coupling is the size of eQVzz/h, for the isotope's tabulated quadrupole moment Q (Stone, IAEA, INDC(NDS)-0833, 2021). A site's number counts its element's sites in the structure's order.", "The remaining notes are on the crystal's structure and ground state.", "In our tests on compounds of Rh, Ir, Pd, Pt or Au with oxygen or a halogen, the gap in r²SCAN was typically 30 to 50% narrower than HSE06's, which may itself be too wide."], "values": {"sites": {"Na1": {"Vzz_1e21_V_per_m2": -0.42, "asymmetry": 0.0, "Vzz_axis": "along c", "isotope": "23Na", "quadrupole_coupling_size_MHz": 1.05, "highest_NQR_line_MHz": 0.527}, "Na2": {"Vzz_1e21_V_per_m2": -0.41, "asymmetry": 0.0, "Vzz_axis": "along c", "isotope": "23Na", "quadrupole_coupling_size_MHz": 1.04, "highest_NQR_line_MHz": 0.521}, "Na3": {"Vzz_1e21_V_per_m2": -0.41, "asymmetry": 0.0, "Vzz_axis": "along c", "isotope": "23Na", "quadrupole_coupling_size_MHz": 1.03, "highest_NQR_line_MHz": 0.515}, "Rh": {"Vzz_1e21_V_per_m2": -0.95, "asymmetry": 0.0}, "O1": {"Vzz_1e21_V_per_m2": -4.63, "asymmetry": 0.0, "isotope": "17O", "quadrupole_coupling_size_MHz": 2.87, "highest_NQR_line_MHz": 0.86}, "O2": {"Vzz_1e21_V_per_m2": -4.6, "asymmetry": 0.0, "isotope": "17O", "quadrupole_coupling_size_MHz": 2.85, "highest_NQR_line_MHz": 0.854}, "F": {"Vzz_1e21_V_per_m2": 0.65, "asymmetry": 0.0}}}, "structure": {"cell": {"a": 3.137, "c": 15.595}, "sites": [["Na", "1a", 0, 0, 0], ["Na", "1b", 0, 0, 0.5], ["Na", "2d", "1/3", "2/3", 0.1745], ["Rh", "2d", "1/3", "2/3", 0.6627], ["O", "2c", 0, 0, 0.2722], ["O", "2d", "1/3", "2/3", 0.4023], ["F", "2d", "1/3", "2/3", 0.9128]], "relaxed_in": "r²SCAN", "starting_structure": "a calculated one, made by putting other elements into a structure from the Materials Project or the Crystallography Open Database and relaxing it with the learned potential PET-OMat"}, "ground_state": {"method": "r²SCAN", "program": "dft", "energy_above_hull_meV_per_atom": 4, "magnetic_order": "none"}, "notes_on_the_results": {"notes": ["The remaining notes are on the crystal's structure and ground state.", "The crystal's relaxation began in space group C2/m with 12 atoms in the primitive cell, and ended within 0.03 Å of the higher symmetry of space group P-3m1."]}, "run_times": {"this_property": ["r²SCAN single point with electric field gradients (12 atoms, 288 k-points): 25 s on 4 vCPUs (Intel Xeon)."]}}